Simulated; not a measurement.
{"formula": "CuGaZrS3", "space_group": "Cmcm", "property": "band gap under pressure", "method": {"name": "r²SCAN, from cells of slightly less and more volume with the shape and atoms relaxed, at 0 K", "program": "dft", "known_error": "In our tests of r²SCAN on nine mostly stiff crystals without moments, the gap's dE/d ln V was on average 1.0 eV from the measured one and its dE/dP 7 meV per GPa, though a soft crystal's error per GPa can be many times that."}, "notes": ["The remaining notes are on the crystal's structure and ground state.", "r²SCAN puts Cu's and Ag's filled d levels too high, so such a compound's gap is typically 0.6 to 1.1 eV too narrow, and can close."], "caution": "Some of these results are doubtful; see the notes after them.", "values": {"gap_slope_with_pressure_meV_per_GPa": -150, "gap_slope_with_log_volume_eV": 5.94, "least_direct_gap_slope_with_log_volume_eV": 5.15, "hydrostatic_bulk_modulus_GPa": 39.6}, "structure": {"cell": {"a": 3.7, "b": 13.214, "c": 9.759}, "sites": [["Cu", "4c", 0, 0.4624, 0.25], ["Ga", "4c", 0, 0.7372, 0.25], ["Zr", "4a", 0, 0, 0], ["S", "4c", 0, 0.0709, 0.25], ["S", "8f", 0, 0.3694, 0.0548]], "relaxed_in": "r²SCAN", "starting_structure": "a calculated one from the Alexandria database"}, "ground_state": {"method": "r²SCAN", "program": "dft", "energy_above_hull_meV_per_atom": 135, "band_gap_eV": 0.81, "magnetic_order": "none"}, "notes_on_the_results": {"notes": ["With 2% less and more volume (steps of 0.02 in ln V), and the shape and atoms relaxed, the pressure changes by +0.85 and −0.73 GPa, which is a bulk modulus of 39.6 GPa. Each 1% of volume changes a by 0.20%, b by 0.59% and c by 0.22%.", "The r²SCAN gap changes by −122 meV when squeezed and by +116 meV when stretched, so dE/d ln V is 5.94 eV and dE/dP is −150.3 meV per GPa.", "The least direct gap changes by −105 meV when squeezed and by +101 meV when stretched, so its dE/d ln V is 5.15 eV and its dE/dP is −130.2 meV per GPa.", "Its elastic constants didn't settle whether the structure is mechanically stable, and these results are for it with its symmetry kept."]}, "run_times": {"this_property": ["r²SCAN relaxation in a fixed cell, 6 runs (12 atoms, 160 k-points): from 7 s (1 step) to 20 s (4 steps) on 16 vCPUs, summing to 84 s.", "r²SCAN single point with band energies, 3 runs (12 atoms, 120 k-points, bands at 29 k-points): 17 s each on 4 vCPUs (Intel Xeon), summing to 51 s.", "Together these used 26 vCPU-minutes."]}}